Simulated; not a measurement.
{"property": "segregation of a dopant, solute or vacancy to a planar fault", "host": "Al", "host_structure": "fcc", "fault": "intrinsic stacking fault on (1 1 1)", "guest": "In on a site of Al", "series": ["Guests on sites of Al at the intrinsic stacking fault on (1 1 1) in fcc Al"], "definition": "A segregation energy is that of the cell with the guest at a site, less that with it at the reference, 12.7 Å from the fault's middle. A negative one means that the fault binds the guest.", "method": "r²SCAN in VASP 6.6.1, with plane waves and PAW, in a fixed periodic cell of 132 sites, in which the faults lie 25 Å apart and the guest 9.8 Å from its images. The learned potential PET-MAD, which knows no charge, relaxed 15 starts, with the guest or its neighbours pushed off each site. r²SCAN relaxed every atom, from each ideal site, with no shake to break a start's symmetry. It took the PAW files Al and In_d, and our own optimiser moved the atoms. Any Bader charges are critic2's, on VASP's grid, and any moments are within the PAW spheres. The plane waves had a cutoff of 350 eV, with Gaussian smearing of 0.2 eV, and energies are taken to zero width. It was relaxed on 4×4×1 k-points, and its energy is on 10×10×3. Each final structure was run with and without spin, on the coarser mesh, and the lower state kept. PBEsol and RPBE repeated the main sites as single points on r²SCAN's structures, at 350 and 350 eV. The structures were scaled by 1.007 for PBEsol and 1.018 for RPBE, which brings the pure host to that functional's own volume. There is no spin–orbit coupling, and no vibration or temperature. Neighbours are listed out to 3.44 Å, or to 1.22 times the nearest one's distance if that is more. The clean fault's and the perfect crystal's values are from smaller cells, with their own meshes and cutoffs.", "known_errors": "No segregation energy has been checked directly. The changes that they imply in an intrinsic fault's energy missed their check against four measured alloys of Cu and Ag, with 5 to 10% of solute: all fell, as measured, but the median error was 75% (8 mJ/m²), and the three of Cu fell too far. Wider or longer cells, or denser k-meshes, moved the energies of ten substitutional solutes in nonmagnetic elemental metals by 0.005 eV (5%) on average, and at most by 0.02. Larger cells weren't tried in compounds. A search with three times the starts and no symmetry changed one of 13 cases drawn at random, none of them an interstitial, by over 0.01 eV. That was Ni in TiN, by 0.06, which can leave its site in several directions. A metal's expansion is an estimate, corrected by the finer mesh's stress and a guessed stiffness, and can differ by 0.05 Å from its relaxed structure's. Any checks and tests that are quoted were made in another program, our DFT code, on like cells. On six nonmagnetic solutes in metals, the two programs' segregation energies differed on average by 0.005 eV (6%) in r²SCAN, and 0.006 (9%) in PBEsol and RPBE.", "segregation_energy_on_the_site_nearest_the_fault's_middle_eV": {"r2SCAN": -0.041, "PBEsol": -0.052, "RPBE": -0.058}, "agreement": "The methods agree on the sign. They span 0.017, or 34% of their mean size.", "sites": [{"height_ang": -1.17, "segregation_energy_eV": {"r2SCAN": -0.041, "PBEsol": -0.052, "RPBE": -0.058}, "r2SCAN": {"without_the_guest": {"stacking": "hexagonal", "neighbours_ang": "6 Al at 2.821, 3 Al at 2.832, 3 Al at 2.846"}, "neighbours_ang": "6 Al at 2.885, 3 Al at 2.900, 3 Al at 2.924", "move_off_the_site_ang": 0.01, "bader_charge_e": -0.7, "segregation_on_the_coarser_mesh_eV": -0.024}}, {"height_ang": -3.48, "segregation_energy_eV": {"r2SCAN": 0.011, "PBEsol": 0.0, "RPBE": -0.003}, "r2SCAN": {"without_the_guest": {"stacking": "cubic", "neighbours_ang": "3 Al at 2.816, 6 Al at 2.821, 3 Al at 2.832"}, "neighbours_ang": "6 Al at 2.883, 3 Al at 2.892, 3 Al at 2.914", "move_off_the_site_ang": 0.0, "bader_charge_e": -0.7, "segregation_on_the_coarser_mesh_eV": 0.019}}, {"height_ang": -5.78, "segregation_energy_eV": {"r2SCAN": -0.007}, "r2SCAN": {"without_the_guest": {"stacking": "cubic", "neighbours_ang": "3 Al at 2.816, 9 Al at 2.821"}, "neighbours_ang": "6 Al at 2.883, 6 Al at 2.901", "move_off_the_site_ang": 0.01, "bader_charge_e": -0.8, "segregation_on_the_coarser_mesh_eV": -0.013}}, {"height_ang": -10.39, "segregation_energy_eV": {"r2SCAN": 0.002}, "r2SCAN": {"without_the_guest": {"stacking": "cubic", "neighbours_ang": "12 Al at 2.822"}, "neighbours_ang": "6 Al at 2.884, 6 Al at 2.902", "move_off_the_site_ang": 0.0, "bader_charge_e": -0.8, "segregation_on_the_coarser_mesh_eV": 0.001}}, {"height_ang": -12.69, "role": "the reference", "stands_at_eV": 0.0, "r2SCAN": {"without_the_guest": {"stacking": "cubic", "neighbours_ang": "12 Al at 2.822"}, "neighbours_ang": "6 Al at 2.884, 6 Al at 2.901", "move_off_the_site_ang": 0.0, "bader_charge_e": -0.8}}], "change_in_the_fault's_energy_for_each_percent_of_those_sites_mJ_per_m2": {"about": "It's an estimate for dilute guests spread at random, with no segregation. One part sums the energies on the 6 atomic planes of Al nearest the fault, and is uncertain by about 0.7, from the reference alone. The other is from the clean fault's energies in our DFT code under biaxial strains of ±2%, as each per cent changes the lattice by +0.201%, taken as alike along all axes.", "r2SCAN": -1.8, "its_parts": {"from_the_sites": -1.8, "from_the_lattice": -0.1}}, "relaxation_volume_at_the_reference_from_the_cell's_pressure_r2SCAN_ang3": 9.6, "clean_fault_r2SCAN": {"energy_mJ_per_m2": 161, "expansion_along_the_normal_ang": 0.05, "volume_for_each_site_ang3": 15.9}, "perfect_crystal_r2SCAN": {"space_group": "Fm-3m (225)", "unstrained_cell_to_which_the_indices_refer": {"a_ang": 3.989, "b_ang": 3.989, "c_ang": 3.989, "alpha": 90.0, "beta": 90.0, "gamma": 90.0}, "bulk_modulus_at_fixed_shape_and_sites_GPa": 93}, "structures_r2SCAN": {"about": "The atoms are those nearest the guest, in Å from it, with z along the fault's normal.", "cell_ang": [[8.462, -4.885, 0.0], [0.0, 9.771, 0.0], [0.0, 0.0, 25.387]], "at_a_height_of_-1.17_ang": ["In 0.000 0.000 0.000", "Al 1.449 2.495 0.014", "Al 2.885 0.008 0.014", "Al -1.436 -2.502 0.014", "Al 1.436 -2.502 0.014", "Al -2.885 0.008 0.014", "Al -1.449 2.495 0.014", "Al 1.445 0.834 -2.372", "Al 0.000 -1.669 -2.372", "Al -1.445 0.834 -2.372", "Al 1.440 0.831 2.406", "Al 0.000 -1.663 2.406", "Al -1.440 0.831 2.406", "Al -2.811 -1.623 -2.306", "Al 2.811 -1.623 -2.306", "Al 0.000 3.245 -2.306", "Al -2.809 -1.622 2.347", "Al 2.809 -1.622 2.347", "Al 0.000 3.244 2.347", "Al 0.000 0.000 4.677", "Al -4.227 -2.440 0.015", "Al 0.000 4.880 0.015", "Al 4.227 -2.440 0.015", "Al 1.408 -4.085 -2.315", "Al -2.833 3.262 -2.315", "Al -1.413 -0.816 -4.628", "Al 0.000 1.631 -4.628", "Al 1.413 -0.816 -4.628", "Al 1.409 -4.083 2.356", "Al -2.831 3.262 2.356"], "at_the_reference": ["In 0.000 0.000 0.000", "Al 1.442 2.497 0.000", "Al 2.884 0.000 0.000", "Al -1.442 -2.497 0.000", "Al 1.442 -2.497 0.000", "Al -2.884 0.000 0.000", "Al -1.442 2.497 0.000", "Al 1.444 0.834 -2.374", "Al -1.444 -0.834 2.374", "Al 1.444 -0.834 2.374", "Al 0.000 -1.667 -2.374", "Al 0.000 1.667 2.374", "Al -1.444 0.834 -2.374", "Al 2.814 1.624 2.313", "Al -2.814 -1.624 -2.313", "Al 0.000 -3.249 2.313", "Al 2.814 -1.624 -2.313", "Al -2.814 1.624 2.313", "Al 0.000 3.249 -2.313", "Al -4.231 -2.443 0.000", "Al 0.000 -4.885 0.000", "Al -4.231 2.443 0.000", "Al 2.832 -3.262 2.319", "Al 1.409 -4.083 -2.319", "Al -1.409 4.083 2.319", "Al -2.832 3.262 -2.319", "Al 1.413 0.816 4.636", "Al -1.413 -0.816 -4.636", "Al 0.000 -1.631 4.636", "Al 1.413 -0.816 -4.636"]}, "run_times": ["r²SCAN relaxation of the perfect crystal, in VASP (1 atoms): 258 s on 16 vCPUs (AMD EPYC).", "r²SCAN relaxation of a fault, with single points of it and of the perfect crystal, in VASP (11 atoms): 968 s on 32 vCPUs (AMD EPYC).", "a search of a guest's sites and forms on the learned potential PET-MAD (132 atoms): 38 s on 16 vCPUs (Intel Xeon).", "r²SCAN runs of the wide cell without a guest, in VASP, 2 runs (132 atoms): 2,453 to 4,060 s each on 32 vCPUs (AMD EPYC).", "r²SCAN relaxation and single point of a guest at one site, in VASP, 5 runs (132 atoms): 3,471 to 4,749 s each on 32 vCPUs (AMD EPYC).", "PBEsol search for the perfect crystal's volume, in VASP (1 atoms): 50 s on 16 vCPUs (AMD EPYC).", "PBEsol single points on r²SCAN's structures, in VASP, 3 runs (132 atoms): 1,590 to 2,436 s each on 32 vCPUs (AMD EPYC, Intel Xeon).", "RPBE search for the perfect crystal's volume, in VASP (1 atoms): 55 s on 16 vCPUs (AMD EPYC).", "RPBE single points on r²SCAN's structures, in VASP, 3 runs (132 atoms): 2,465 to 2,709 s each on 32 vCPUs (AMD EPYC)."]}